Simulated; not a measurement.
{"step": "Mo(OH)* → Mo* + OH*", "face": "Mo₃Si(110)", "about": "Part of a network of reactions for the thermal atomic layer deposition of Mo3Si on itself. The slab was cut from the crystal at rev-vdW-DF2's lattice (a = 4.891 Å), and is 6.7 Å thick, with its lowest 44% of atoms held and Si outermost. In rev-vdW-DF2 it had the lowest surface energy of 15 endings of 5 low-index faces that aren't polar, each in its smallest cell, at chemical potentials midway between those of the film's equilibria with its two neighbouring solids. In rev-vdW-DF2's tests of this slab with Cl, CO and an adatom, a finer k-mesh than the energies' moved an energy of adsorption by up to 0.008 eV (0.5%), a wider cell (where the site was the same) by 0.005 eV (0.3%), and more held layers by 0.05 eV (3.1%), where the percentages are of those energies' mean size.", "method": "Plane-wave PAW DFT in our DFT code. rev-vdW-DF2 made the structures and vibrations, from starts that learned potentials proposed, and r²SCAN+rVV10, optB88-vdW and RPBE are single points on those structures. optB88-vdW is close kin to rev-vdW-DF2, so their agreement shows little, and RPBE has no dispersion, so it binds large fragments too weakly. A star marks what is adsorbed. Each fragment is alone in its cell on a clean face, where a film that grows is crowded and rough. Energies are electronic, with no zero-point energy unless they say so. The slab is Mo48Si24, with its lowest 32 atoms held, in a cell of 1.35 nm² by 22.5 Å, with a dipole correction. Its k-mesh is 2×2 shifted for structures and 3×3 shifted for energies, which are extrapolated from a Gaussian smearing of 0.2 eV. Each energy had a search for lower electronic states. rev-vdW-DF2's also tested for a magnet, and the other methods have spin only where it found one. Wavenumbers are with the slab held still, so by the reduced mass the stretch of a bond to one of its atoms is too low, by up to about half where that atom is much the lighter. Reactants and products are each at their lowest found, and apart, from runs that aren't among those timed here. Atoms count as bonded within 1.22 times the sum of their covalent radii plus 0.1 Å, and hollows of different stacking aren't told apart.", "search": "The learned potential PET-MAD began 18 scans and 40 guesses with the bonds half made, and refined the lowest, which it also tried at 24 other places. Another learned potential climbed from 32 copies of the lowest tops. DFT tried 3 of the lowest paths, and a lower one may exist. Moves between sites and conformers are taken to be faster than the step. One calculator jumped between all these structures, which is the likely cause of any warning on its trajectory's energy.", "known_errors": ["Against 15 barriers of small molecules on Ru, Rh, Ir and NiAl, derived from measurements (three are those of functionals that match molecular beams, one of them RPBE), the mean absolute error was 0.41 eV (46% of the mean size) in rev-vdW-DF2, 0.50 (55%) in r²SCAN+rVV10, 0.35 (39%) in optB88-vdW and 0.16 (18%) in RPBE. On average rev-vdW-DF2 put the 7 from the gas 0.56 eV (77%) too low, the 5 splittings on the surface 0.29 eV (31%) too low and the 3 recombinations 0.28 eV (22%) too high. In rev-vdW-DF2, 29 differences between them of over 0.2 eV (0.87 on average) were 58% off, and 86% had the right sign. So rev-vdW-DF2 missed our pass mark (0.2 eV and 25%, with differences under 50% off and 85% right in sign). RPBE met it. Trends between faces are barely tested. No measured case had a halogen, a precursor or a large ligand, or was on Mo or a silicide.", "In all 26 whole reactions that were checked against tabulated enthalpies (of metal halides, carbonyls and RuO₄), all four methods put the way from the gaseous precursor to the film too far uphill, by a mean 1.6 to 1.9 eV a molecule (47% to 57% of the mean size). Their spread doesn't show this error, and how it's shared among the steps is unknown.", "A random 162 steps were searched again on PET-MAD alone, about three times as hard and from another seed. In rev-vdW-DF2 its top was over 0.1 eV lower (about 14% of a typical barrier) in 24, and that much higher in 11. Only 10 of the lower ones were converged saddles that lead to the products, and those were at most 0.5 eV lower.", "As a test of the program alone, VASP made r²SCAN+rVV10 single points on the same structures for 1099 steps of smaller fragments without spin. Its barriers differed from our DFT code's by a mean 0.004 eV (0.6% of their mean size), and by at most 0.03."], "outcome": "The top is a saddle that was converged on DFT's forces, with a negative curvature along its mode. DFT relaxations from its two sides gave the structures before and after it. Those could stop at 0.05 eV/Å, so either may be a shelf and no true minimum.", "top_above_the_reactants_eV": {"rev-vdW-DF2": 0.7, "r²SCAN+rVV10": 0.69, "optB88-vdW": 0.7, "RPBE": 0.78, "range": "0.09 eV, 13% of their mean size (0.01 eV without RPBE)"}, "reaction_energy_eV": {"rev-vdW-DF2": 0.55, "r²SCAN+rVV10": 0.57, "optB88-vdW": 0.54, "RPBE": 0.59, "range": "0.05 eV, 9% of their mean size (0.03 eV without RPBE)", "signs": "agree"}, "rates": {"about": "By transition-state theory, at kT/h over the highest in free energy of the top and the two sides, with no tunnelling, diffusion or count of equivalent paths. Where two fragments meet, a constant is per site, and is to be multiplied by both coverages. The adsorbate's atoms vibrate harmonically on a rigid slab, with imaginary modes and those under 50 cm⁻¹ raised to that, which understates the entropy of what is loosely bound.", "°C": [200, 300, 400], "forward": {"rev-vdW-DF2_zero_point_change_to_the_top_eV": 0.02, "rev-vdW-DF2_prefactor_over_the_top_at_300_°C_per_s": "6.2e+11", "log10_rate_constant_per_s": {"rev-vdW-DF2": [4.2, 5.5, 6.4], "r²SCAN+rVV10": [4.3, 5.6, 6.5], "optB88-vdW": [4.2, 5.5, 6.4], "RPBE": [3.3, 4.7, 5.8], "range": [1.0, 0.9, 0.7], "range_without_RPBE": [0.1, 0.1, 0.1]}}, "backward": {"rev-vdW-DF2_zero_point_change_to_the_top_eV": 0.0, "rev-vdW-DF2_prefactor_over_the_top_at_300_°C_per_s": "1.3e+12", "log10_rate_constant_per_s": {"rev-vdW-DF2": [10.5, 10.8, 11.0], "r²SCAN+rVV10": [10.8, 11.0, 11.2], "optB88-vdW": [10.5, 10.7, 10.9], "RPBE": [10.0, 10.4, 10.6], "range": [0.8, 0.6, 0.6], "range_without_RPBE": [0.3, 0.3, 0.3]}}}, "in_rev-vdW-DF2": {"apart": {"Mo(OH)*": "Mo to 3 Mo and 3 Si", "Mo*": "Mo to 3 Mo and 3 Si", "OH*": "O to 1 Si"}, "along_the_path": {"before": {"eV_against_the_top_on_the_structures_mesh": -0.52, "parting_Mo1–O2_Å": 2.2, "bonded": "Mo to 3 Mo and 3 Si; O to 1 Si"}, "top": {"eV_against_the_top_on_the_structures_mesh": 0.0, "parting_Mo1–O2_Å": 3.62, "bonded": "Mo to 3 Mo and 3 Si; O to 1 Si"}, "after": {"eV_against_the_top_on_the_structures_mesh": -0.09, "parting_Mo1–O2_Å": 3.96, "bonded": "Mo to 3 Mo and 3 Si; O to 1 Mo and 1 Si"}}, "at_the_top": {"bonds_to_the_slab_Å": {"Mo1–Mo(s)": [2.37, 2.67, 2.81], "Mo1–Si(s)": [2.54, 2.6, 2.88], "O2–Si(s)": [1.71]}, "own_bonds_Å": {"O2–H3": 0.98}, "bader_charge_e": -0.65, "bader_charges_e": {"Mo1": 0.16, "O2": -1.37, "H3": 0.56}, "work_function_eV": {"clean": 4.7, "with_it": 4.53}, "d_band_centre_of_the_bonded_atoms_when_clean_eV": -0.36, "largest_move_of_a_slab_atom_Å": 0.19, "wavenumbers_cm-1": "85i 100 127 155 204 399 573 815 3611", "structure_Å": "Mo1 0.00 0.00 0.81; O2 -3.32 1.16 1.65; H3 -3.11 2.10 1.77; Mo(s) -0.80 1.33 -1.54; Mo(s) 1.23 -0.10 -1.57; Mo(s) -1.26 -1.43 -0.61; Si(s) 1.24 2.09 0.09; Si(s) 1.17 -2.22 0.13; Si(s) -2.75 0.55 0.16"}}, "run_times": ["a search for a fragment's poses with the learned potential PET-MAD (75 atoms): 177 s on 16 vCPUs (AMD EPYC).", "a search for a step's saddles with the learned potential PET-MAD (75 atoms): 1,278 s on 16 vCPUs (AMD EPYC).", "rev-vdW-DF2 search for a saddle and its ends in our DFT code, with the learned potential PET-MAD choosing the steps, 2 runs (75 atoms): 608 to 2,191 s each on 16 vCPUs (AMD EPYC, Intel Xeon).", "rev-vdW-DF2 relaxation of a slab in our DFT code (72 atoms): 31 s on 16 vCPUs (AMD EPYC).", "rev-vdW-DF2 single point on a slab in our DFT code, with a search for lower electronic states, 3 runs (72 to 75 atoms): 19 to 417 s each on 16 vCPUs (AMD EPYC).", "r²SCAN+rVV10 single point on a slab in our DFT code, with a search for lower electronic states, 2 runs (72 to 75 atoms): 95 to 165 s each on 16 vCPUs (AMD EPYC).", "optB88-vdW single point on a slab in our DFT code, with a search for lower electronic states, 2 runs (72 to 75 atoms): 30 to 72 s each on 16 vCPUs (AMD EPYC).", "RPBE single point on a slab in our DFT code, with a search for lower electronic states, 2 runs (72 to 75 atoms): 39 to 56 s each on 16 vCPUs (AMD EPYC).", "searches for saddles and their ends with a learned potential, and not DFT (75 atoms): 18 s on one shared H100.", "rev-vdW-DF2 force constants of an adsorbate by finite differences in our DFT code (75 atoms): 298 s on 16 vCPUs (AMD EPYC)."]}